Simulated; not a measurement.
{"formula": "BaCu2CrS4", "space_group": "I222", "property": "magnetic ground state among collinear orders", "method": {"name": "r²SCAN", "program": "our DFT code", "known_error": "On insulators without a U in our tests, it told rightly whether a magnet has a net moment or is an antiferromagnet in 124 of 135, missed measured ordered moments by 0.4 μB on average, and gave an order to 9 of 22 that really have none. Its competing phases and elements may have used any of our builds. Put on one zero, their energies agreed within 0.13 meV per atom in nine of ten, but about one magnetic run in fifty ended in another state."}, "notes": ["The moments are spins alone, and a site's is that within a sphere whose radius is about 0.4 of its atom's shortest bond."], "caution": "Some of these results are doubtful; see the notes after them.", "values": {"magnetic_order": "antiferromagnetic", "kind_of_order_is_decided_in_this_method": true, "net_moment_μB_per_formula_unit": 0.0, "site_moments_μB": {"Cr": [1.96, -1.96], "S": [0.04, -0.04]}, "list_of_orders": [{"order": "the ground state's order (spins opposed in all of the Cr–Cr pairs at 6.00 Å, half at 6.26 Å and none at 7.38 Å)", "energy_meV_per_magnetic_atom": -1.7}, {"order": "spins opposed in all of the Cr–Cr pairs at 6.00 Å, half at 6.26 Å and all at 7.38 Å", "energy_meV_per_magnetic_atom": -1.0}, {"order": "parallel spins", "energy_meV_per_magnetic_atom": 0}, {"order": "spins opposed in none of the Cr–Cr pairs at 6.00 Å, half at 6.26 Å and all at 7.38 Å", "energy_meV_per_magnetic_atom": 0.7}]}, "structure": {"cell": {"a": 6.002, "b": 7.379, "c": 8.155}, "sites": [["Ba", "2a", 0, 0, 0], ["Cu", "4j", 0, 0.5, 0.153], ["Cr", "2c", 0, 0, 0.5], ["S", "8k", 0.2066, 0.1713, 0.3378]], "relaxed_in": "r²SCAN", "starting_structure": "a calculated one from the Alexandria database"}, "ground_state": {"method": "r²SCAN", "program": "our DFT code", "energy_above_hull_meV_per_atom": 123}, "repeats": [{"of": "relaxation and ground state", "report": ["VASP relaxed BaCu₂CrS₄ again in r²SCAN, from our DFT code's structure but with its own starting spins, with VASP's own PAW files and energies of the elements. Our DFT code's values are in brackets.", "It has space group I222, with a = 6.005 Å (6.002 Å), b = 7.388 Å (7.379 Å), c = 8.157 Å (8.155 Å), and no atom shifted by more than 0.004 Å within the cell.", "Formation energy: −0.975 eV per atom (−0.969).", "Volume: 22.62 Å³ per atom (22.57).", "Gap: 0.51 eV (0.66).", "Net moment: 2.00 μB per formula unit (0.00).", "Largest site moment: 1.96 μB (1.96).", "Magnetism: undecided, since the lowest states are too close to rank with confidence. One has opposed spins and no net moment, and the results here are for another, which is ferromagnetic, with a net moment of 2.00 μB per formula unit (μ₀M = 0.129 T). The moments within atomic spheres, whose radii are about 0.4 of each atom's shortest bond and so grow with it, are Cu −0.04, Cr 1.96, S −0.04 μB.", "No state is clearly lower than this one, of those found from six collinear starts. On the structure relaxed from parallel spins, rougher runs with fewer k-points give the states these energies in meV per Cr, by the share of Cr–Cr pairs that are opposed: all at 6.00 Å, half at 6.27 Å and all at 7.39 Å, −1.0; all at 6.00 Å, half at 6.27 Å and none at 7.39 Å, −0.6; parallel, 0; none at 6.00 Å, half at 6.27 Å and all at 7.39 Å, +1.5. With the full k-points, and relaxed only where that promised a gain, the best other state lies 1.0 meV per Cr lower. That is within these runs' error, and here parallel spins are shown. The gap depends on the order: in r²SCAN and on the same k-points, the other state, with opposed spins and no net moment, has a gap that is 0.12 eV wider. The list leaves out further states, from +2.4 up."], "run_times": {"this_calculation": ["VASP, r²SCAN single point, 8 runs: from 98 s (8 atoms, 3×3×3 k-mesh, spin-polarised, light settings) to 12 min (16 atoms, 48 k-points, spin-polarised, light settings) on 4 vCPUs (AMD EPYC), summing to 40 min.", "VASP, r²SCAN single point, 4 runs (16 atoms, spin-polarised): from 4.9 min (64 k-points, light settings) to 12 min (64 k-points) on 16 vCPUs (AMD EPYC), summing to 29 min.", "The learned potential PET-OMat, finite-difference Hessian to precondition DFT's relaxation (8 atoms): 7 s on 4 vCPUs (AMD EPYC).", "VASP, r²SCAN relaxation (8 atoms, 4×4×4 k-mesh, spin-polarised, 5 steps): 8.4 min on 16 vCPUs (AMD EPYC).", "VASP, r²SCAN single point with band energies (8 atoms, 128 k-points, bands at 146 k-points, spin-polarised): 11 min on 16 vCPUs (AMD EPYC).", "Together these used 16 vCPU-hours."]}}], "notes_on_the_results": {"notes": ["By their coarse meshes of k-points, the list's energies can be several meV off.", "Spins are opposed in all of the Cr–Cr pairs at 6.00 Å and in half at 6.26 Å. The spins form alternating (101) layers, 4.8 Å apart. With its spins parallel, the net moment is 2.00 μB per formula unit, which counts the spin outside the spheres too.", "This is the lowest state found from ten collinear starts. The list's distances and energies, per Cr, are from rougher runs with fewer k-points, on the structure relaxed from parallel spins. With the full k-points, and relaxed only where that promised a gain, this state lies 1.7 meV per Cr below parallel spins. Relaxing this order promised next to no gain, so its structure is the one to which the parallel start relaxed. The list leaves out further states, from +1.2 up.", "Without a U, the gap in r²SCAN of a compound with moments on an open d shell can be several times too narrow."]}}